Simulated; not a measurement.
{"material": "amorphous Si₇₇Zr₁₈B₅ oxynitride with 26% N", "nominal_atomic_percent": {"B": 1.82, "N": 16.54, "O": 47.07, "Si": 28.02, "Zr": 6.55}, "how_its_cells_were_made": "The learned potential PET-MAD-S 1.6 cooled 6 melts of about 98 atoms (starting temperature 4000 to 4400 K) at 110 to 120 K/ps, with its pressure corrected to DFT's, to 45% of their starting temperature, and then to 300 K in a few ps. VASP, in r²SCAN+rVV10 without spin, then relaxed each glass's atoms and volume at 0 K. Springs kept the hot anions from pairing. So fast a quench leaves more disorder than a real glass has, and the composition may really crystallise or unmix.", "caution": "Some of these results are doubtful; see the notes after them.", "cell": "Number 6 of 6. One cell's values scatter about the glass's.", "atoms_in_the_cell": {"B": 2, "N": 16, "O": 45, "Si": 27, "Zr": 6}, "structure": {"method": "A learned potential's quench, last relaxed in r²SCAN+rVV10 by our DFT code.", "cubic_cell_side_angstrom": 10.664, "positions_angstrom": {"B": [[3.05, 4.02, 3.36], [10.65, 9.67, 9.42]], "N": [[0.21, 9.53, 5.83], [8.88, 2.69, 2.44], [2.49, 4.02, 4.54], [6.04, 8.36, 8.54], [1.19, 8.91, 9.57], [10.37, 6.51, 5.86], [3.98, 8.78, 10.37], [5.85, 8.92, 4.03], [2.73, 4.38, 9.19], [0.44, 7.81, 3.45], [7.85, 5.6, 4.63], [5.53, 6.32, 3.51], [2.22, 6.71, 7.39], [2.03, 1.18, 6.15], [10.42, 4.07, 9.8], [0.78, 4.33, 7.26]], "O": [[7.92, 0.3, 8.95], [3.32, 1.13, 2.24], [6.92, 7.24, 6.64], [10.64, 5.25, 2.32], [6.39, 1.76, 7.67], [2.24, 8.47, 1.64], [3.81, 6.36, 1.43], [8.62, 0.61, 0.85], [2.34, 6.72, 10.12], [8.77, 5.0, 7.29], [0.16, 1.36, 4.53], [3.89, 2.38, 7.81], [5.58, 4.81, 6.07], [4.64, 6.19, 8.45], [7.82, 5.0, 9.65], [6.33, 1.42, 1.95], [4.54, 7.46, 6.04], [3.21, 7.82, 3.91], [3.71, 2.22, 10.55], [1.5, 2.1, 8.66], [2.12, 0.23, 0.14], [5.84, 3.57, 3.97], [0.12, 7.12, 0.64], [8.8, 8.39, 4.8], [7.45, 2.82, 0.16], [6.64, 9.94, 6.39], [9.86, 3.84, 5.08], [7.53, 2.76, 5.68], [3.77, 3.79, 2.33], [5.43, 3.83, 9.45], [1.91, 10.07, 3.87], [8.76, 2.73, 8.38], [3.1, 10.58, 8.4], [6.81, 9.57, 0.11], [8.76, 7.2, 2.19], [9.54, 9.34, 10.17], [5.98, 7.36, 0.73], [6.12, 4.85, 1.15], [10.59, 6.6, 8.67], [8.96, 0.8, 6.64], [1.32, 2.55, 1.18], [8.8, 8.89, 7.49], [7.69, 0.33, 4.15], [5.27, 1.0, 4.84], [10.59, 10.56, 8.39]], "Si": [[2.59, 1.29, 7.72], [9.15, 5.23, 5.71], [9.02, 4.29, 8.74], [6.25, 5.04, 4.58], [0.71, 6.1, 7.22], [5.71, 8.53, 10.21], [10.34, 6.85, 2.17], [3.16, 7.61, 0.65], [2.58, 1.57, 0.88], [2.66, 9.79, 9.74], [7.96, 1.47, 7.84], [3.96, 3.21, 9.3], [1.96, 8.57, 3.24], [8.21, 10.26, 10.35], [1.15, 0.15, 5.11], [3.03, 5.95, 8.57], [10.36, 8.02, 5.03], [6.67, 4.17, 10.43], [0.75, 7.31, 9.86], [6.36, 10.34, 4.82], [7.21, 8.72, 7.31], [4.72, 7.72, 4.44], [7.8, 1.88, 1.44], [9.81, 10.09, 7.05], [5.38, 6.18, 1.72], [1.13, 3.71, 8.81], [5.42, 7.14, 7.38]], "Zr": [[7.54, 7.5, 3.67], [4.87, 2.03, 3.01], [1.08, 3.14, 5.6], [10.36, 3.63, 1.24], [8.83, 1.97, 4.41], [5.64, 2.75, 6.16]]}}, "density": {"method": "The volume that VASP's r²SCAN+rVV10 gave after the learned potential's quench.", "known_error": "It was 4% from the measured density (root mean square) in 45 oxide glasses and dense films.", "g_per_cm3": 3.11}, "thermal_conductivity": {"method": "Calculated by the harmonic theory of Allen and Feldman, in r²SCAN+rVV10 without spin, by our plane-wave PAW DFT code. That relaxed the cell's atoms again at its volume, to 0.003 eV/Å, and found its force constants by perturbation theory, at 500 eV and Γ. They were interpolated to 4×4×4 wavevectors, with the long-ranged forces of the Born charges. A mode's diffusivity sums its couplings to the others by the heat flux, and we gave that sum's delta function a Gaussian's standard deviation of 1.6 meV, which is four spacings of the lower half of the modes. The modes have Bose–Einstein statistics, and the structure is frozen at every temperature. Anharmonicity, the long free paths of sound waves, any electrons' heat and a film's interfaces are left out.", "known_error": "It usually reads low, and it failed its check on films. For about 55 bulk oxide glasses at room temperature, it gave a median 0.8 of the measured value, and 0.65 to 1.1 for eight in ten. About a quarter of those were measured as diffusivities, which we multiplied by our own heat capacities. For 19 oxide and nitride films the median was 0.8 too, but that range was 0.5 to 1.6, and it predicted the changes between one laboratory's films no better than assuming none. In–Zn and In–Ga–Zn oxides read 0.45 to 0.75, and no oxide of Hf or Zr could be checked. Other temperatures are nearly unchecked, and the cold values can be much lower still, as Si₃N₄'s was at 100 K.", "at_300_k_w_per_m_k": 0.853, "along_x_y_and_z_at_300_k_w_per_m_k": [0.859, 0.857, 0.841], "by_temperature_w_per_m_k": {"100 K": 0.389, "150 K": 0.56, "200 K": 0.686, "250 K": 0.78, "300 K": 0.853, "400 K": 0.953, "500 K": 1.02, "600 K": 1.06}}, "dielectric_response": {"method": "Perturbation theory in r²SCAN+rVV10 by our DFT code, on a shifted 2×2×2 mesh, with the ions' part from the harmonic modes at Γ. One soft mode can dominate that part in a cell.", "known_error": "These weren't themselves checked against measurements. In 356 oxide cells both constants were a median 2% above those of a method in VASP, whose static constant erred by about 25% against measured oxides. That one was 1.6 to 1.8 times too high for five of nine films with much La or Zr, and only 0.4 to 0.6 of the four highest measured constants, those of Nb₂O₅, SrTa₂O₆, LaLuO₃ and a bismuth borate.", "electronic_dielectric_constant": 3.14, "static_dielectric_constant": 7.19, "mean_born_charges_e": {"B": 1.96, "N": -2.25, "O": -1.9, "Si": 3.39, "Zr": 4.34}}, "notes_on_the_results": {"caution": ["In this cell, as last relaxed in r²SCAN+rVV10 by our DFT code, boron has only two neighbours within 2 Å at 1 of 2 sites. The learned potential's fast quench often leaves such atoms, which a real glass needn't have. In r²SCAN+rVV10, cells with them typically have a harmonic mode at 1,800 to 2,100 cm⁻¹, which cells without them lack."]}, "run_times": ["r²SCAN+rVV10 relaxation, perturbation theory with a field and Allen–Feldman sums in our DFT code (96 atoms): 392 s on 16 vCPUs (AMD EPYC)."]}